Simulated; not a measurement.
{"formula": "ScFeRh2", "space_group": "P4/mmm", "property": "optical response and colour of a metal", "method": {"name": "r²SCAN", "program": "dft", "known_error": "In our tests on 21 metals, its reflectance near 633 nm missed the measured one by 4 percentage points in the median, but by 19 to 28 in copper, TiN and AuAl₂, and in an earlier test by 38 in VN."}, "notes": ["The spectrum is that of independent particles, without local fields or spin–orbit coupling. The free electrons' damping isn't calculated, but taken as 0.1 eV. The transitions between bands are smeared by 0.1 eV, and their lifetimes, which would smooth peaks and dips, are left out.", "A reflectance is a flat surface's at normal incidence, and the colour is that of its mirror reflection in daylight. They and ε are means over polarisations. The film is free-standing and has that mean ε, and the sunlight is AM1.5G. The sphere is far smaller than the wavelength, and a value for a range is a mean over photon energy.", "These are the figures of the magnetic order that is given, and can change much with that order. The plasma energy and colour can be far off if the moments are false.", "The lowest plasmon is taken as the first energy at which ε₁ rises through zero with an ε₂ under 2, or under 5 if that zero is sharp. The strongest peak of energy loss can lie far higher. Over 8 eV ε₁ often grazes zero, so the plasmon can be many eV wide, and another zero could have counted. Its energy hasn't been tested against measurement.", "The remaining notes are on the crystal's structure and ground state.", "r²SCAN puts the magnetic metals Cr, Fe and Co too low in energy beside many of their compounds, so one that has been made can seem unstable, most of all where that element is among its competing phases.", "r²SCAN can give a metal moments that are too large, or that the real one lacks, and can choose the wrong order."], "caution": "The crystal's structure or ground state is in some doubt; see the notes after the results.", "values": {"unscreened_plasma_energy_of_free_electrons_eV": 3.07, "least_unscreened_plasma_energy_over_polarisations_eV": 2.98, "polarisation_of_plasmon_and_onset": "none, as they are those of the mean ε", "lowest_plasmon_eV": 10.69, "interband_onset_eV": null, "reflectance_percent": {"450 nm": 54, "550 nm": 52, "633 nm": 59, "650 nm": 59}, "permittivity_at_633_nm": {"ε1": 0.06, "ε2": 27}, "interband_ε2": {"0.5 eV": 53, "0.75 eV": 34, "1 eV": 33, "1.25 eV": 40, "1.5 eV": 35, "2 eV": 26, "3 eV": 17, "5 eV": 11}, "colour_CIELAB": {"L*": 78, "a*": 5, "b*": 1, "C*": 5}, "sunlight_absorbed_by_an_opaque_piece_percent": 42, "daylight_through_a_10_nm_film_percent": 21, "width_of_hyperbolic_range_eV": 0.0, "absorption_of_a_small_sphere_in_water_um2_per_um3": {"400 to 700 nm": 12, "700 to 1350 nm": 3.7}, "mean_interband_ε2_from_800_to_2500_nm": 37}, "structure": {"cell": {"a": 4.301, "c": 3.196}, "sites": [["Sc", "1a", 0, 0, 0], ["Fe", "1c", 0.5, 0.5, 0], ["Rh", "2e", 0, 0.5, 0.5]], "relaxed_in": "r²SCAN", "starting_structure": "a calculated one from the Alexandria database"}, "ground_state": {"method": "r²SCAN", "program": "dft", "energy_above_hull_meV_per_atom": 35, "magnetic_order": "antiferromagnetic", "kind_of_order_is_decided_in_this_method": false}, "notes_on_the_results": {"notes": ["The free electrons' plasma energy is 3.07 eV (3.0 across c and 3.2 along c). The mean ε₁ first rises through zero at 0.67 eV, but with an ε₂ of 41 that is too damped to count as a plasmon. The lowest zero that is sharp, or has little loss, is the plasmon at 10.69 eV.", "Up to 8 eV, the mean ε₂ of the transitions between bands has a local peak of 41 at 1.3 eV. It is already over 1 at 0.3 eV, the lowest energy that is looked at, so no onset is given. A clear window, in which it stays under 1 just above the plasmon, is looked for only where the plasmon lies under 5 eV.", "At 633 nm, by axis, ε is 2.8 + 28i across c and −5.4 + 25i along c. Depending on the polarisation, it reflects 58% across c and 61% along c, a contrast of 4 points by the unrounded values.", "The absorption of a small sphere of it in water has no strong, clear peak between 0.5 and 5 eV, but rises to 49 μm² per μm³ by 5 eV. The sphere's plasmon needs ε₁ near −3.5 and a small ε₂.", "From 2.63 eV to 3.65 eV, ε₁ is negative for one polarisation and positive for another, and that is the widest of several such stretches. But to count as hyperbolic it has to be larger in size than ε₂ in both, and no such range is 0.05 eV wide. Within that stretch it comes nearest at 3.08 eV, where ε is −3.8 + 17i across c and 5.0 + 16i along c.", "The remaining notes are on the crystal's structure and ground state.", "The magnetic order is undecided, since the lowest states are too close to rank with confidence."]}, "run_times": {"this_property": ["r²SCAN single point with independent-particle optics (8 atoms, 1,782 k-points, 891-point k-mesh for the optics, 140 bands, k·p interpolation between the k-points, spin-polarised): 99 s on 16 vCPUs (Intel Xeon)."]}}